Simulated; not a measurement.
{"material": "Ni(001) on Si-ended Mo₃Si(110) (A15 structure)", "family": "metal films on ceramics with which they would react", "design": {"metal": "Ni(001)", "substrate": "Mo3Si(110):Si"}, "interface": "Ni(001) on Si-ended Mo₃Si(110) (A15 structure)", "metal_structure": "fcc", "model": "A clean film on a clean face, at 0 K. It is strained to a common cell with at least six of its atoms to a layer, and never to a smaller one or a multiple of that, even where the two lattices match, so it usually meets the face at many different sites. The work of adhesion is the work to part them, or twice the metal's surface energy if that is less. The contact angle follows from it by the Young–Dupré equation.", "method": "r²SCAN+rVV10 with PAW at 450 eV, in the DFT code. The learned potential PET-MAD searched for the face's reconstruction and the film's placing, and DFT relaxed the lowest that it found, with the ceramic's lower half held and the film's outer layers rigid. There is no dipole correction. Each material's crystal and surface energy, and an insulator's band edges, were calculated once beforehand, and aren't among this design's timed runs.", "check_against_measurements": {"summary": "This method failed its check. On 45 pairs that would react, changes in the work of adhesion were 1.3 J/m² from those of liquid drops, mostly read at second hand, where 0.45 was allowed and predicting none gives 0.94. Under half of the large changes had the right sign. The drops' works were divided by 0.78, for temperature. A real drop lies on the products of its reaction, while this film lies on the unreacted crystal. The angle was not scored, and the height and any barrier are unchecked.", "properties": {}}, "known_limit": "The work to part is the strained film's, while the metal's surface energy is the unstrained one. The contact angle, the cap on the work of adhesion and any interface energy therefore mix the two, and may be biased where the strain changes the film's area by over 5%, as it does in this cell. The size of that bias wasn't calculated.", "warnings": ["This face's ending names its highest atoms, or an ionic crystal's highest cation, which needn't make up its whole outer plane.", "The pair was screened for reactions by a potential with no spin, which can miss this metal's."], "caution": "Some of these results are doubtful; see the notes after them.", "work_of_adhesion_J_per_m2": 4.8, "work_to_part_J_per_m2": 4.8, "work_to_part_before_sides_relax_J_per_m2": 5.0, "work_to_part_by_PET_MAD_J_per_m2": 4.57, "given_back_as_sides_relax_J_per_m2": {"film": 0.08, "ceramic": 0.12}, "contact_angle_degrees": 50, "metal_surface_energy_J_per_m2": 2.91, "ceramic_surface_energy_mean_of_both_faces_J_per_m2": 3.19, "first_layer_above_highest_ceramic_atom_angstrom": 1.56, "first_layer_to_nearest_ceramic_atom": {"Ni–Mo": {"least_angstrom": 2.64, "mean_angstrom": 2.72, "film_atoms": 6, "film_atoms_near_the_least": 6, "near_means_within_angstrom": 0.35}, "Ni–Si": {"least_angstrom": 2.19, "mean_angstrom": 2.28, "film_atoms": 6, "film_atoms_near_the_least": 6, "near_means_within_angstrom": 0.35}}, "in_the_top_angstrom_of_a_cell_of_the_bare_face": "2 Si and 2 Mo", "area_angstrom2": 33.6, "film_principal_strains": [-0.0057, -0.0626], "angle_as_laid_between_film_shortest_in_plane_bond_and_face_shortest_repeat_degrees": 0.0, "k_mesh": [5, 4, 1], "crystals": ["Mo₃Si is indexed in Pm-3n, with a = 4.874 Å, as DFT relaxed it. It started from the Crystallography Open Database's entry 1539541, which PET-MAD relaxed first."], "structure_relaxed_by_PET_MAD": {"cell_angstrom": [[0.0, 4.874, 0.0], [-6.893, 0.0, 0.0], [0.0, 0.0, 27.027]], "elements": ["Mo", "Mo", "Mo", "Mo", "Mo", "Mo", "Si", "Si", "Mo", "Mo", "Mo", "Mo", "Mo", "Mo", "Si", "Si", "Mo", "Mo", "Mo", "Mo", "Mo", "Mo", "Si", "Si", "Ni", "Ni", "Ni", "Ni", "Ni", "Ni", "Ni", "Ni", "Ni", "Ni", "Ni", "Ni", "Ni", "Ni", "Ni", "Ni", "Ni", "Ni", "Ni", "Ni", "Ni", "Ni", "Ni", "Ni"], "positions_angstrom": [[-2.799, 2.409, 5.5], [-0.647, 0.02, 5.501], [-5.171, 1.219, 6.388], [-5.169, 3.656, 6.397], [-0.917, 2.439, 6.957], [-2.529, 4.873, 6.958], [-0.007, 0.001, 8.002], [-3.439, 2.436, 8.001], [-6.081, 2.437, 8.815], [-4.259, 4.874, 8.815], [-1.723, 1.218, 9.665], [-1.723, 3.656, 9.665], [-4.338, 2.438, 10.571], [-6.002, 0.001, 10.573], [-3.444, 4.875, 11.426], [-6.892, 2.44, 11.426], [-2.513, 2.436, 12.252], [-0.934, 4.875, 12.253], [-5.169, 1.218, 13.115], [-5.169, 3.654, 13.116], [-0.658, 2.438, 14.069], [-2.785, 0.001, 14.069], [-0.211, 0.001, 14.633], [-3.232, 2.438, 14.632], [-10.946, 6.044, 16.197], [-8.613, 6.092, 16.14], [-13.175, 6.142, 16.199], [-10.947, 8.579, 16.198], [-8.615, 8.529, 16.14], [-13.176, 8.481, 16.2], [-12.055, 7.311, 18.013], [-9.762, 7.31, 17.976], [-7.468, 7.311, 17.987], [-12.067, 4.874, 18.013], [-9.761, 4.874, 17.986], [-7.468, 4.874, 17.976], [-10.913, 6.092, 19.794], [-8.615, 6.092, 19.794], [-13.21, 6.092, 19.794], [-10.913, 8.529, 19.794], [-8.615, 8.529, 19.794], [-13.21, 8.529, 19.794], [-12.062, 7.31, 21.527], [-9.764, 7.31, 21.527], [-7.466, 7.31, 21.527], [-12.062, 4.873, 21.527], [-9.764, 4.873, 21.527], [-7.466, 4.873, 21.527]]}, "structure_relaxed_by_DFT": {"cell_angstrom": [[0.0, 4.874, 0.0], [-6.893, 0.0, 0.0], [0.0, 0.0, 27.027]], "elements": ["Mo", "Mo", "Mo", "Mo", "Mo", "Mo", "Si", "Si", "Mo", "Mo", "Mo", "Mo", "Mo", "Mo", "Si", "Si", "Mo", "Mo", "Mo", "Mo", "Mo", "Mo", "Si", "Si", "Ni", "Ni", "Ni", "Ni", "Ni", "Ni", "Ni", "Ni", "Ni", "Ni", "Ni", "Ni", "Ni", "Ni", "Ni", "Ni", "Ni", "Ni", "Ni", "Ni", "Ni", "Ni", "Ni", "Ni"], "positions_angstrom": [[-2.799, 2.409, 5.5], [-0.647, 0.02, 5.501], [-5.171, 1.219, 6.388], [-5.169, 3.656, 6.397], [-0.917, 2.439, 6.957], [-2.529, 4.873, 6.958], [-0.007, 0.001, 8.002], [-3.439, 2.436, 8.001], [-6.081, 2.437, 8.815], [-4.259, 4.874, 8.815], [-1.723, 1.218, 9.665], [-1.723, 3.656, 9.665], [-4.328, 2.437, 10.552], [-6.011, 0.0, 10.552], [-3.447, 4.875, 11.405], [-6.892, 2.438, 11.404], [-2.505, 2.438, 12.241], [-0.941, 4.875, 12.241], [-5.17, 1.22, 13.134], [-5.17, 3.657, 13.134], [-0.661, 2.438, 14.049], [-2.785, 0.001, 14.05], [-0.229, 0.001, 14.62], [-3.218, 2.438, 14.62], [-10.947, 6.048, 16.204], [-8.615, 6.094, 16.141], [-13.175, 6.14, 16.203], [-10.946, 8.578, 16.204], [-8.614, 8.531, 16.141], [-13.175, 8.485, 16.203], [-12.057, 7.313, 18.02], [-9.759, 7.312, 17.986], [-7.463, 7.312, 17.99], [-12.065, 4.876, 18.02], [-9.766, 4.875, 17.99], [-7.47, 4.875, 17.985], [-10.912, 6.094, 19.803], [-8.614, 6.094, 19.803], [-13.21, 6.094, 19.803], [-10.912, 8.531, 19.803], [-8.614, 8.531, 19.803], [-13.21, 8.531, 19.803], [-12.061, 7.312, 21.536], [-9.763, 7.312, 21.536], [-7.466, 7.312, 21.536], [-12.061, 4.875, 21.536], [-9.763, 4.875, 21.536], [-7.466, 4.875, 21.536]]}, "notes_on_the_results": {"warnings": ["Some of the ceramic's atoms have moments in the joined cell, so its bare slab was relaxed with spin too, from those moments. That lowered it by 0.02 J/m², with moments that ended at up to 0.32 μB. The work to part allows for this, though only roughly, since the two cells' moments needn't be arranged alike. The ceramic's surface energy doesn't.", "By PET-MAD's energies of known phases, these two would react, by 0.15 eV an atom. This is their contact before any new phase has grown."]}, "run_times": ["search of a film's placings with PET-MAD (48 atoms): 45 s on 16 vCPUs (Intel Xeon).", "r²SCAN+rVV10 relaxation of a slab, 6 runs (24 to 48 atoms): 47 to 383 s each on 16 vCPUs (Intel Xeon)."]}